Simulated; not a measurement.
{"material": "Hf0.5Zr0.5O2, as a (111) film at +3% biaxial strain", "wanted": "its permittivity, stiffness and piezoelectric constants", "series": ["Hf0.5Zr0.5O2, in a cell of 32 formula units, as a film at +3% strain: the film's plane changes", "Hf0.5Zr0.5O2, in a cell of 32 formula units, as a (111) film: the strain changes", "Fluorite oxides, in a cell of 32 formula units, as a (111) film at +3% strain: the host changes"], "method": "Plane-wave PAW DFT in our DFT code, at 0 K, in a neutral periodic cell of 32 formula units, Hf16Zr16O64, with a smooth cutoff centred at 570 eV (510 in HSE06). Structures were searched with the learned potential PET-MAD, and relaxed on the forces of r²SCAN+rVV10. The cations are in one fixed quasi-random arrangement. The film is a bulk cell with no surfaces, whose plane is held at this strain from the same composition's stress-free polar phase (positive is tensile). It can stretch and shear out of that plane. The other phases are clamped to that plane, each in the lowest of the orientations that fit it best. One that wasn't found may last in an orientation that fits less well. Values in r²SCAN, PBEsol and LDA are each relaxed again in that functional, on its own lattice. Gaps are between the last filled and the first empty level on four k-points that include Γ, after a search for lower electronic states, and HSE06's are on the r²SCAN+rVV10 structures. Optical permittivities and Born charges are by perturbation theory, on k-points that our DFT code refines. The ions' harmonic response, the stiffness and the Berry phases are by finite differences on the k-point (¼, ¼, ¼).", "definitions": "Permittivities are relative and at fixed strain, stiffnesses are at fixed field, and piezoelectric constants are the proper ones. All are those of one domain, with no part from moving walls, hopping defects or a change of phase. Axes 1, 2 and 3 are x, y and z, which lie along or near each cell's a, b and c. In the polar phase a is the long axis, and c points along the polarisation as counted from the fluorite structure. The tetragonal phase has a cell like the fluorite's, and its fourfold axis is that of its largest shift, which is usually a. d33f is along the normal of the film, with the plane across it clamped. A mean is a third of the trace. Stiffnesses are the slopes of the stress in the strained state, and C13 is that of σ3. The effective polar frequency is that at which one vibration with all the Born charges' strength would give the ions' part of the permittivity. The shifts are means along axis 3, for a field or a strain along it, and linearity is tested only there. Coordinations are Hoppe's effective ones.", "known_errors": ["Mean errors of r²SCAN+rVV10 against measurements at room temperature, with marks that were set beforehand: monoclinic and polar fluorites' static permittivity, 17% on 4 values (mark 25%); bulk yttria-stabilised zirconia's static permittivity, 21% on 4 values (mark 20%) and 44% on 1 change with doping, which misses; doped tetragonal and cubic films' static permittivity, 41% on 6 values (mark 25%), which misses; yttria-stabilised zirconia's optical permittivity, 9% on 1 value (mark 10%).", "For HfO2 and its alloys alone, the sizes were off by these amounts: static permittivity −31 to +145% (8 values).", "For ZrO2 and its alloys alone, the sizes were off by these amounts: static permittivity −11 to +27% (6 values); optical permittivity +9% (1 value).", "Laboratories differ by up to about half on these permittivities. Stiffnesses, piezoelectric constants, strained films and uncompensated vacancies weren't checked against measurements.", "Against denser k-meshes, in one or two doped cells, the semilocal permittivities, stiffnesses and e33 moved by 0.2% at most, and the shears' e by under 2%, but the one k-point splits tetragonal HfO2's two equal principal values by up to 6%.", "In 16 polar cells VASP, along our DFT code's patterns of shifts, differed on average by 2.9% in the ions' part of ε33, 3.7% in e33 and 0.6% in C33.", "In 3 doped hafnias, the standard deviation between two or three quasi-random arrangements was 0 to 2% in the monoclinic phase's mean static permittivity, 1 to 5% in the polar one's, 18 to 39% in the tetragonal one's and 7 to 43% in e33.", "In 5 doped zirconias, the standard deviation between two or three quasi-random arrangements was 0 to 1% in the monoclinic phase's mean static permittivity, 1 to 10% in the polar one's, 2 to 7% in the tetragonal one's and 3 to 32% in e33."], "phases": {"polar orthorhombic (Pca2₁)": {"mean_static_permittivity": {"r²SCAN+rVV10": 27.6, "r²SCAN": 29.3, "PBEsol": 29.4, "LDA": 27.0}, "static_permittivity_normal_to_the_film": {"r²SCAN+rVV10": 25.6, "r²SCAN": 27.1, "PBEsol": 27.2, "LDA": 25.2}, "static_permittivity_11_22_33": {"r²SCAN+rVV10": [21.6, 30.0, 31.3], "r²SCAN": [21.7, 32.1, 34.2], "PBEsol": [23.0, 32.4, 32.7], "LDA": [22.1, 29.6, 29.2]}, "mean_optical_permittivity": {"r²SCAN+rVV10": 4.87, "r²SCAN": 4.84, "PBEsol": 5.31, "LDA": 5.32}, "e33_C_per_m2": {"r²SCAN+rVV10": -1.85, "r²SCAN": -2.17, "PBEsol": -1.8, "LDA": -1.65}, "e31_C_per_m2": {"r²SCAN+rVV10": -3.53, "r²SCAN": -4.58, "PBEsol": -3.43, "LDA": -2.44}, "e32_C_per_m2": {"r²SCAN+rVV10": -2.33, "r²SCAN": -2.73, "PBEsol": -2.29, "LDA": -1.93}, "e15_C_per_m2": {"r²SCAN+rVV10": -0.56, "r²SCAN": -0.71, "PBEsol": -0.56, "LDA": -0.38}, "e24_C_per_m2": {"r²SCAN+rVV10": 0.73, "r²SCAN": 0.69, "PBEsol": 0.8, "LDA": 0.84}, "d33f_pm_per_V": {"r²SCAN+rVV10": -0.36, "r²SCAN": -0.43, "PBEsol": 0.02, "LDA": 0.31}, "C11_C22_C33_GPa": {"r²SCAN+rVV10": [248, 367, 369], "r²SCAN": [178, 353, 359], "PBEsol": [243, 352, 355], "LDA": [313, 379, 376]}, "C23_C13_C12_GPa": {"r²SCAN+rVV10": [103, 54, 76], "r²SCAN": [93, 25, 45], "PBEsol": [101, 58, 77], "LDA": [115, 87, 110]}, "C44_C55_C66_GPa": {"r²SCAN+rVV10": [80, 51, 100], "r²SCAN": [77, 30, 89], "PBEsol": [74, 46, 93], "LDA": [80, 64, 107]}, "gap_eV": {"r²SCAN+rVV10": 4.51, "r²SCAN": 4.55, "PBEsol": 3.98, "LDA": 3.96, "HSE06": 5.64}, "lattice_constants_A": {"r²SCAN+rVV10": [5.324, 5.105, 5.112], "r²SCAN": [5.343, 5.117, 5.125], "PBEsol": [5.314, 5.099, 5.103], "LDA": [5.266, 5.061, 5.061]}, "what_explains_them_in_r²SCAN+rVV10": {"angles_deg": [92.1, 92.1, 91.9], "volume_per_cation_site_A3": 34.67, "density_g_per_cm3": 7.993, "by_element": {"Hf": {"coordination": 6.6, "bond_A": 2.143, "bader_charge_e": 2.74, "mean_born_charge_e": 5.24, "shift_against_O_pm_per_MV_per_cm": 1.06, "shift_against_O_pm_per_percent_of_strain": -1.24}, "Zr": {"coordination": 6.5, "bond_A": 2.153, "bader_charge_e": 2.69, "mean_born_charge_e": 5.32, "shift_against_O_pm_per_MV_per_cm": 1.16, "shift_against_O_pm_per_percent_of_strain": -1.33}, "O": {"coordination": 3.3, "bond_A": 2.149, "bader_charge_e": -1.36, "mean_born_charge_e": -2.64}}, "mean_stress_in_the_plane_GPa": 9.0, "anions'_mean_polar_shift_A": 0.247, "effective_polar_frequency_per_cm": 271, "ions'_part_of_the_permittivity_33": {"linear": 26.4, "between fields of ±1 MV/cm": 26.5}, "with_the_ions_clamped": {"e33_C_per_m2": 0.61, "C33_GPa": 418}, "ions'_part_of_e33_C_per_m2": {"linear": -2.46, "between strains of ±0.5%": -2.46}}}, "tetragonal (P4₂/nmc)": {"not_found": "It distorted past our own limits for counting it as that phase. It ended 0.31 Å rms from the pure tetragonal phase, with 0 atoms over 0.7 Å from its sites, and 39% of the way to the polar phase."}, "monoclinic (P2₁/c)": {"orientation": "It has its long axis (when stress-free) at about 55° to the film's normal, its twofold axis at about 55° to the film's normal and the normal within its obtuse angle.", "mean_static_permittivity": {"r²SCAN+rVV10": 20.0, "r²SCAN": 20.4, "PBEsol": 20.9, "LDA": 19.8}, "static_permittivity_normal_to_the_film": {"r²SCAN+rVV10": 20.2, "r²SCAN": 20.5, "PBEsol": 21.1, "LDA": 20.0}, "static_permittivity's_principal_values": {"r²SCAN+rVV10": [16.4, 20.9, 22.6], "r²SCAN": [16.5, 21.4, 23.3], "PBEsol": [16.9, 22.0, 23.9], "LDA": [16.2, 20.9, 22.5]}, "mean_optical_permittivity": {"r²SCAN+rVV10": 4.86, "r²SCAN": 4.83, "PBEsol": 5.27, "LDA": 5.28}, "gap_eV": {"r²SCAN+rVV10": 4.52, "r²SCAN": 4.52, "PBEsol": 3.94, "LDA": 3.94, "HSE06": 5.64}, "lattice_constants_A": {"r²SCAN+rVV10": [5.141, 5.342, 4.977], "r²SCAN": [5.162, 5.351, 4.991], "PBEsol": [5.134, 5.339, 4.967], "LDA": [5.085, 5.303, 4.926]}, "what_explains_them_in_r²SCAN+rVV10": {"angles_deg": [90.9, 95.9, 91.3], "volume_per_cation_site_A3": 33.98, "density_g_per_cm3": 8.155, "by_element": {"Hf": {"coordination": 6.7, "bond_A": 2.132, "bader_charge_e": 2.72, "mean_born_charge_e": 5.2, "shift_against_O_pm_per_MV_per_cm": 0.58}, "Zr": {"coordination": 6.7, "bond_A": 2.143, "bader_charge_e": 2.68, "mean_born_charge_e": 5.27, "shift_against_O_pm_per_MV_per_cm": 0.62}, "O": {"coordination": 3.4, "bond_A": 2.135, "bader_charge_e": -1.35, "mean_born_charge_e": -2.62}}, "mean_stress_in_the_plane_GPa": 0.8, "effective_polar_frequency_per_cm": 336, "ions'_part_of_the_permittivity_33": {"linear": 16.6, "between fields of ±1 MV/cm": 16.6}}}}, "changes": {"from": "Hf0.5Zr0.5O2, as a (111) film at 0% biaxial strain", "the polar phase's static permittivity normal to the film": {"r²SCAN+rVV10": 2.6, "r²SCAN": 3.4, "PBEsol": 2.9, "LDA": 2.4, "methods_agree_on_the_sign": "yes"}, "the polar phase's e33, in C/m²": {"r²SCAN+rVV10": -0.34, "r²SCAN": -0.8, "PBEsol": -0.36, "LDA": -0.04, "methods_agree_on_the_sign": "yes"}, "the polar phase's d33 with its plane clamped, in pm/V": {"r²SCAN+rVV10": 1.82, "r²SCAN": 1.95, "PBEsol": 2.08, "LDA": 2.08, "methods_agree_on_the_sign": "yes"}}, "r²SCAN+rVV10_structure_of_the_polar_phase": {"cell_A": [[10.645, -0.176, -0.21], [-0.171, 10.206, -0.21], [-0.171, -0.176, 10.22]], "fractional_positions": {"Hf": "0.9842 0.9893 0.0005; 0.9843 0.9888 0.5009; 0.0148 0.7573 0.2478; 0.9839 0.4890 0.4998; 0.0145 0.2566 0.7466; 0.7351 0.7577 0.5015; 0.7348 0.2582 0.5017; 0.5152 0.7557 0.7461; 0.5146 0.7560 0.2465; 0.4836 0.4898 0.9999; 0.4835 0.4896 0.5001; 0.5143 0.2574 0.7470; 0.2673 0.9953 0.2512; 0.2349 0.7589 0.0019; 0.2352 0.7583 0.5015; 0.2352 0.2581 0.0013", "Zr": "0.0138 0.7559 0.7460; 0.9856 0.4897 0.0011; 0.0141 0.2548 0.2462; 0.7664 0.9972 0.7509; 0.7665 0.9957 0.2526; 0.7357 0.7577 0.0017; 0.7662 0.4959 0.7509; 0.7659 0.4965 0.2518; 0.7358 0.2586 0.0018; 0.4845 0.9893 0.0007; 0.4847 0.9887 0.5016; 0.5125 0.2565 0.2468; 0.2658 0.9963 0.7520; 0.2664 0.4965 0.7509; 0.2661 0.4974 0.2508; 0.2352 0.2569 0.5012", "O": "0.8581 0.8631 0.8757; 0.8875 0.8612 0.6251; 0.8590 0.8598 0.3758; 0.8895 0.8610 0.1265; 0.9335 0.5970 0.8289; 0.8225 0.5969 0.5759; 0.9346 0.5967 0.3285; 0.8206 0.5962 0.0767; 0.8589 0.3612 0.8744; 0.8881 0.3600 0.6255; 0.8571 0.3616 0.3764; 0.8879 0.3614 0.1262; 0.9337 0.0977 0.8294; 0.8207 0.0962 0.5755; 0.9345 0.0954 0.3304; 0.8224 0.0964 0.0781; 0.6086 0.8911 0.8753; 0.6374 0.8911 0.6249; 0.6100 0.8899 0.3764; 0.6370 0.8922 0.1255; 0.6816 0.6583 0.8228; 0.5728 0.6561 0.5751; 0.6815 0.6582 0.3243; 0.5710 0.6566 0.0760; 0.6089 0.3925 0.8758; 0.6369 0.3925 0.6243; 0.6091 0.3913 0.3769; 0.6363 0.3939 0.1242; 0.6806 0.1586 0.8233; 0.5718 0.1574 0.5760; 0.6818 0.1573 0.3254; 0.5724 0.1569 0.0755; 0.3572 0.8609 0.8761; 0.3876 0.8585 0.6264; 0.3575 0.8608 0.3754; 0.3871 0.8604 0.1272; 0.4345 0.5967 0.8282; 0.3215 0.5959 0.5748; 0.4345 0.5970 0.3286; 0.3209 0.5970 0.0752; 0.3585 0.3609 0.8749; 0.3890 0.3607 0.6257; 0.3581 0.3621 0.3747; 0.3876 0.3616 0.1243; 0.4333 0.0975 0.8282; 0.3206 0.0953 0.5769; 0.4332 0.0956 0.3287; 0.3207 0.0975 0.0789; 0.1092 0.8914 0.8769; 0.1370 0.8925 0.6240; 0.1099 0.8920 0.3765; 0.1374 0.8939 0.1252; 0.1819 0.6574 0.8254; 0.0734 0.6560 0.5743; 0.1817 0.6591 0.3237; 0.0721 0.6583 0.0763; 0.1101 0.3905 0.8756; 0.1361 0.3926 0.6243; 0.1086 0.3915 0.3756; 0.1382 0.3922 0.1240; 0.1813 0.1581 0.8242; 0.0713 0.1558 0.5766; 0.1819 0.1561 0.3235; 0.0724 0.1571 0.0733"}}, "run_times": ["one phase's search with PET-MAD, and its r²SCAN+rVV10 relaxations in our DFT code, 3 runs (96 atoms): 60 to 85 s each on 4 vCPUs (AMD EPYC).", "one phase's r²SCAN+rVV10 relaxations in our DFT code as a clamped film, with starts and steps from PET-MAD, 3 runs (96 atoms): 75 to 232 s each on 4 vCPUs (AMD EPYC).", "r²SCAN+rVV10 relaxations and responses to fields and strains, for 2 phases, in our DFT code (96 atoms): 3,015 s on 8 vCPUs (AMD EPYC).", "the phases relaxed again in r²SCAN, in our DFT code, with steps from PET-MAD (96 atoms): 184 s on 4 vCPUs (AMD EPYC).", "r²SCAN relaxations and responses to fields and strains, for 2 phases, in our DFT code (96 atoms): 1,803 s on 8 vCPUs (AMD EPYC).", "the phases relaxed again in PBEsol, in our DFT code, with steps from PET-MAD (96 atoms): 132 s on 4 vCPUs (AMD EPYC).", "PBEsol relaxations and responses to fields and strains, for 2 phases, in our DFT code (96 atoms): 1,266 s on 8 vCPUs (AMD EPYC).", "the phases relaxed again in LDA, in our DFT code, with steps from PET-MAD (96 atoms): 138 s on 4 vCPUs (AMD EPYC).", "LDA relaxations and responses to fields and strains, for 2 phases, in our DFT code (96 atoms): 1,083 s on 8 vCPUs (AMD EPYC).", "HSE06 single points in our DFT code, with a search for lower electronic states (96 atoms): 24 s on one H100."]}